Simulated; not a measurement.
{"formula": "PdCu", "space_group": "R-3m", "property": "optical response and colour of a metal", "method": {"name": "r²SCAN", "program": "dft", "known_error": "In our tests on 21 metals, its reflectance near 633 nm missed the measured one by 4 percentage points in the median, but by 19 to 28 in copper, TiN and AuAl₂, and in an earlier test by 38 in VN."}, "notes": ["The spectrum is that of independent particles, without local fields or spin–orbit coupling. The free electrons' damping isn't calculated, but taken as 0.1 eV. The transitions between bands are smeared by 0.1 eV, and their lifetimes, which would smooth peaks and dips, are left out.", "A reflectance is a flat surface's at normal incidence, and the colour is that of its mirror reflection in daylight. They and ε are means over polarisations. The film is free-standing and has that mean ε, and the sunlight is AM1.5G. The sphere is far smaller than the wavelength, and a value for a range is a mean over photon energy.", "r²SCAN puts the filled d bands of Cu too high, so any transitions from them begin too low, in a true metal by some tenths of an eV.", "The lowest plasmon is taken as the first energy at which ε₁ rises through zero with an ε₂ under 2, or under 5 if that zero is sharp."], "structure": {"cell": {"a": 2.706, "c": 12.644}, "sites": [["Pd", "3a", 0, 0, 0], ["Cu", "3b", 0, 0, 0.5]], "relaxed_in": "r²SCAN", "starting_structure": "a calculated one from the Alexandria database"}, "values": {"unscreened_plasma_energy_of_free_electrons_eV": 6.68, "least_unscreened_plasma_energy_over_polarisations_eV": 6.08, "polarisation_of_plasmon_and_onset": "across c", "lowest_plasmon_eV": null, "interband_onset_eV": null, "reflectance_percent": {"450 nm": 58, "550 nm": 64, "633 nm": 66, "650 nm": 67}, "permittivity_at_633_nm": {"ε1": -11, "ε2": 18}, "interband_ε2": {"0.5 eV": 31, "0.75 eV": 33, "1 eV": 29, "1.25 eV": 26, "1.5 eV": 23, "2 eV": 17, "3 eV": 9.7, "5 eV": 5.2}, "plasmonic_quality_−ε1/ε2_at_633_nm": 0.62, "colour_CIELAB": {"L*": 84, "a*": 0, "b*": 5, "C*": 5}, "sunlight_absorbed_by_an_opaque_piece_percent": 31, "daylight_through_a_10_nm_film_percent": 26, "width_of_hyperbolic_range_eV": 0.0, "absorption_of_a_small_sphere_in_water_um2_per_um3": {"400 to 700 nm": 19, "700 to 1350 nm": 4.3}, "mean_interband_ε2_from_800_to_2500_nm": 29}, "ground_state": {"method": "r²SCAN", "program": "dft", "energy_above_hull_meV_per_atom": 38, "magnetic_order": "none"}, "notes_on_the_results": {"notes": ["The free electrons' plasma energy is 6.68 eV (7.0 across c and 6.1 along c). The plasmon is given for light polarised across c, where the crystal conducts best. That polarisation's ε₁ first rises through zero at 7.76 eV, but with an ε₂ of 2.4 that is too damped to count as a plasmon. With such a loss a zero counts only if its width is under a fifth of its energy, and this one's width is 3.71 eV. That polarisation has no plasmon up to 24 eV.", "For light polarised across c, the ε₂ of the transitions between bands is already over 1 at 0.3 eV, the lowest energy that is looked at, so no onset is given.", "The absorption of a small sphere of it in water has no strong, clear peak between 0.5 and 5 eV, but rises to 86 μm² per μm³ by 5 eV. The sphere's plasmon needs ε₁ near −3.5 and a small ε₂.", "The remaining notes are on the crystal's structure and ground state.", "The crystal lies 38 meV per atom above another structure of this formula, a measured one (COD 9008813) in space group Pm-3m."]}, "run_times": {"this_property": ["r²SCAN single point with independent-particle optics (2 atoms, 2,560 k-points, 35 bands, k·p interpolation between the k-points): 63 s on 4 vCPUs (Intel Xeon)."]}}